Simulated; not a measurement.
{"subject": "A step of wet etching: the Ge–Si bond of GeH₂(SiH₃)–SiH₃, attacked in water by water, helped by F⁻, with 3 further water molecules", "context": "The cluster is a free molecule that stands for one site of SiGe, with no lattice to hold it. The etchant is met in ammonium fluoride. Clusters and etchants are crossed systematically, so this needn't be a workable etch, and one step's rate isn't a film's etch rate.", "cluster_smiles": "[SiH3][GeH2:1][SiH3:2]", "etchant_smiles": "[OH2:3].[F-]", "numbered_atoms": "1 is the centre, 2 leaves it, and 3 or an atom like it attacks. Protons on N, O, S and halogens are free to move, so the names are of the starting forms.", "total_charge": -1, "method": {"search": "A learned potential (OrbMol-v2), with a correction for the solvent that we fitted to DFT, searched at random for the complexes, intermediates and saddles, with protons passing directly or by way of the other molecules. It kept only paths on which the named etchant breaks the named bond, though a water may bind the centre too, and which leave the cluster's other bonds whole. So an attack by another of the molecules, on another bond or on a capping group may be faster. Most of that search ran on a quicker network that we taught to copy the potential, which then refined the lowest. All structures are closed shells, so no path by way of radicals, or of the solid's own electrons and holes, was searched.", "structures_and_vibrations": "B3LYP-D4 in PySCF, in a C-PCM continuum of water with SMD's radii (but at least 2 Å for metals), then converged the lowest candidates, followed each saddle downhill to both its ends by relaxations in short steps, and gave the vibrations, by differences of its forces. Its basis is def2-SVP on H to F, and def2-TZVP on heavier atoms without the main groups' f functions, with diffuse functions on N, chalcogens and halogens. Every structure, vibration and energy here is from DFT or beyond. ", "energies": "Final energies are single points by PySCF, in the def2-TZVPD basis with density fitting, in SMD's continuum of water at 25 °C, with SMD18's radii for Br and I and at least 2 Å for each metal. Elements past Kr have def2's scalar-relativistic core potentials, and there is no other relativity, no spin–orbit coupling and no counterpoise correction. The second continuum is C-PCM, with 1.2 times the van der Waals radii (1.32 Å for H, and at least 2.4 Å for metals) and no surface tensions. The values in a vacuum are on the same structures. There most ions with two or more negative charges don't bind their last electrons, which only the basis holds in. CCSD(T) is a composite estimate of its basis limit in a vacuum, with ωB97M-V's solvation energy added: Hartree–Fock in quadruple zeta, MP2's correlation extrapolated from triple and quadruple zeta (both by PySCF), and Psi4's DLPNO-CCSD(T) less its local MP2 in triple zeta, with its normal cut-offs, but for a tight one on pairs and looser ones on triples. The bases are jun-cc-pV(n+d)Z for H, B to F and Al to Cl, cc-pwCVnZ for the d block, and aug-cc-pwCVnZ less its highest diffuse shell for the heavier p block, with core potentials from Cu on. The d block's outer cores and the heavier p block's d shells are correlated, and other cores are frozen. On 14 small reactions of ours, the local approximation was 0.014 eV (0.6% of their mean size) from canonical CCSD(T) on average, and at most 0.04 eV (3%), and bound every complex a little too weakly.", "charges_and_bond_orders": "Charges, Wiberg's bond orders (both in intrinsic atomic orbitals) and frontier levels are ωB97M-V's in SMD. Atoms are numbered by their lines in that point's own structure, and angles are in degrees.", "free_energies": "A free energy adds to each method's energy the zero-point and thermal terms of a rigid rotor and harmonic oscillator, with Grimme's free-rotor entropy for soft modes, at 1 mol/L. Each state is the lowest arrangement that was found for it, with no symmetry number or entropy of conformers, so values are for one bond. Changes of conformer and of hydrogen bonds, the moves of protons away from an intermediate's centre or within the reactants' and products' complexes, and a metal's uptake of water are all taken to be fast.", "barriers_and_rates": "The barrier is the largest rise in free energy along the path, from the separate reactants, their complex, or any intermediate that is reached before that rise's top. B3LYP-D4, with estimated thermal terms, judges which minima off the path are so reached. But where such a minimum seemed deep enough to raise the barrier, and its way in lay within about 30 kJ/mol of that top, ωB97M-V at 25 °C settles it for all methods. Every method's barrier is along the path that is lowest by ωB97M-V, which needn't be its own lowest. Rates are Eyring's, with no tunnelling or recrossing. The continuum is that of pure water at 25 °C at every temperature, which is a rough stand-in for a hot or concentrated bath, and its own entropy is counted in the energy. Bringing molecules together costs a gas's entropy here, so a barrier from the separate reactants probably grows too fast with temperature, by roughly 15 kJ/mol in 100 K, and these rates give no reliable activation energy."}, "known_errors": "These calculations missed their check against measurements, in every method. On 31 measured rates of molecules in water, ωB97M-V's barriers are 13 kJ/mol (17%) off on average, which is over a hundredfold in rate. It orders 49 of 53 clearly different pairs of molecules' rates rightly, but its differences are about as far off as the measured ones are large. Against 19 etch rates of Si, Ge and their compounds, each taken as one site's barrier, it's 27 kJ/mol (30%) off, and orders only 16 of 21 clear pairs rightly, so it doesn't predict selectivities. Its 22 activation energies are 30 kJ/mol (51%) too low on average. No molecule tested an oxidation, fluoride's attack on Si, or any bond of Si or Ge but Si–O, and nothing tested HfO₂, ZrO₂, a low-k film or any III–V compound but AlN. For bonds of Ge, ωB97M-V rightly makes SiGe slower than Si in TMAH, but with a barrier 40 kJ/mol (46%) too high. That of Ge in H₂O₂ is 57 (83%) too high, which wrongly makes it slower than Si there, though it really etches far faster. Water's own path also runs in such a bath, so a barrier above water's doesn't mean that this etchant slows the step. In our own tests, three new searches in place of the one, with an earlier and less thorough way of following them up, moved 102 barriers by 4 kJ/mol (6%) on average, 13 of them by over 10, and by at most 26. Converging and vibrating the structures again in a triple-zeta basis on every atom moved 21 smaller cases' barriers by 1.2 kJ/mol (1.4%) on average, and by at most 4. The forces leave out the grid's response. Adding it, on a finer grid, moved 34 structures' free energies by 0.3 kJ/mol on average (0.4% of a typical barrier), and by at most 3.", "separate_reactants": {"about": "The zero of every level is the cluster alone at 1 mol/L, and the etchant together with its waters at 1 mol/L, each in the continuum. The etchant's waters are arranged as in a further search, for forms with fewer hydrogen bonds, whose softer vibrations lower the free energy. ", "cluster": {"centre": "Ge2", "centre's_charge": 0.05, "centre's_neighbours": [{"atoms": "Ge2–Si3", "group": "SiH₃, which leaves", "length_ang": 2.391, "bond_order": 1.0, "charge": 0.44}, {"atoms": "Ge2–Si1", "group": "SiH₃", "length_ang": 2.391, "bond_order": 1.0, "charge": 0.44, "angle_from_the_leaving_atom": 111}, {"atoms": "Ge2–H7", "group": "H", "length_ang": 1.545, "bond_order": 0.97, "charge": -0.07, "angle_from_the_leaving_atom": 109}, {"atoms": "Ge2–H8", "group": "H", "length_ang": 1.545, "bond_order": 0.97, "charge": -0.07, "angle_from_the_leaving_atom": 109}], "highest_filled_eV": -9.633, "lowest_empty_eV": 1.108}, "etchant_with_its_waters": {"molecules": "F⁻ + 4 H₂O", "highest_filled_eV": -11.175, "imaginary_modes_counted_as_real_per_cm": ["52i", "10i"]}}, "mechanism": "direct: no adduct of the new group was found to lie on the path", "lowest_path_found": [{"point": "the reactants' complex", "molecules": "GeSi₂H₈ + F⁻ + 4 H₂O", "free_energy_at_25_C_kJ_per_mol": {"ωB97M-V": 37.2, "PBE0-D3(BJ)": 36.9, "r²SCAN-D4": 36.9, "LC-ωPBE-D3(BJ)": 37.7, "ωB97M-V in C-PCM": 46.2}, "energy_without_thermal_terms_by_ωB97M-V_kJ_per_mol": -23.0, "centre": "Ge2", "centre's_charge": 0.05, "centre's_neighbours": [{"atoms": "Ge2–Si3", "group": "SiH₃, which leaves", "length_ang": 2.391, "bond_order": 1.0, "charge": 0.44}, {"atoms": "Ge2–Si1", "group": "SiH₃", "length_ang": 2.391, "bond_order": 1.0, "charge": 0.43, "angle_from_the_leaving_atom": 112}, {"atoms": "Ge2–H12", "group": "H", "length_ang": 1.544, "bond_order": 0.96, "charge": -0.07, "angle_from_the_leaving_atom": 110}, {"atoms": "Ge2–H13", "group": "H", "length_ang": 1.547, "bond_order": 0.97, "charge": -0.07, "angle_from_the_leaving_atom": 108}]}, {"point": "held point 1", "what": "No lower saddle was found for this part, in which Ge2–O7 forms, Ge2–Si3 breaks and H21 moves from O7 to F5. In its place this is the structure relaxed with Ge2–Si3 held apart, from which DFT falls to the bonded side when it's let go.", "force_left_on_that_bond_eV_per_ang": 0.14, "free_energy_at_25_C_kJ_per_mol": {"ωB97M-V": 191.6, "PBE0-D3(BJ)": 189.8, "r²SCAN-D4": 191.3, "LC-ωPBE-D3(BJ)": 206.2, "ωB97M-V in C-PCM": 179.9}, "energy_without_thermal_terms_by_ωB97M-V_kJ_per_mol": 127.3, "centre": "Ge2", "centre's_charge": 0.62, "centre's_neighbours": [{"atoms": "Ge2–Si3", "group": "SiH₃, which leaves", "length_ang": 3.905, "bond_order": 0.05, "charge": -0.3}, {"atoms": "Ge2–Si1", "group": "SiH₃", "length_ang": 2.395, "bond_order": 0.97, "charge": 0.4, "angle_from_the_leaving_atom": 67}, {"atoms": "Ge2–O7", "group": "OH", "length_ang": 1.866, "bond_order": 0.67, "charge": -0.81, "hydrogen_bonds_accepted": 1, "angle_from_the_leaving_atom": 174}, {"atoms": "Ge2–H12", "group": "H", "length_ang": 1.534, "bond_order": 0.95, "charge": -0.09, "angle_from_the_leaving_atom": 79}, {"atoms": "Ge2–H13", "group": "H", "length_ang": 1.538, "bond_order": 0.95, "charge": -0.08, "angle_from_the_leaving_atom": 82}]}, {"point": "intermediate 1", "what": "an intermediate with the bond broken and a new group on the centre", "molecules": "GeSiH₆O + SiH₃⁻ + HF + 3 H₂O", "free_energy_at_25_C_kJ_per_mol": {"ωB97M-V": 186.3, "PBE0-D3(BJ)": 180.9, "r²SCAN-D4": 177.7, "LC-ωPBE-D3(BJ)": 200.6, "ωB97M-V in C-PCM": 177.3}, "energy_without_thermal_terms_by_ωB97M-V_kJ_per_mol": 118.9, "centre": "Ge2", "centre's_charge": 0.65, "centre's_neighbours": [{"atoms": "Ge2–Si3", "group": "SiH₃, which leaves", "length_ang": 4.282, "bond_order": 0, "charge": -0.27}, {"atoms": "Ge2–Si1", "group": "SiH₃", "length_ang": 2.397, "bond_order": 0.97, "charge": 0.41, "angle_from_the_leaving_atom": 70}, {"atoms": "Ge2–O7", "group": "OH", "length_ang": 1.839, "bond_order": 0.73, "charge": -0.85, "hydrogen_bonds_accepted": 1, "angle_from_the_leaving_atom": 83}, {"atoms": "Ge2–H12", "group": "H", "length_ang": 1.538, "bond_order": 0.95, "charge": -0.1, "angle_from_the_leaving_atom": 61}, {"atoms": "Ge2–H13", "group": "H", "length_ang": 1.545, "bond_order": 0.93, "charge": -0.1, "angle_from_the_leaving_atom": 169}]}, {"point": "saddle 1", "what": "Between the two ends of its descents, H23 moves from O8 to Si3 and H24 moves from F5 to O8.", "unstable_mode_per_cm": "903i", "that_mode_mostly_changes": ["O8–H23", "Si3–H23"], "free_energy_at_25_C_kJ_per_mol": {"ωB97M-V": 183.2, "PBE0-D3(BJ)": 173.7, "r²SCAN-D4": 167.6, "LC-ωPBE-D3(BJ)": 193.2, "ωB97M-V in C-PCM": 176.1}, "energy_without_thermal_terms_by_ωB97M-V_kJ_per_mol": 131.1, "note": "By ωB97M-V, with the thermal terms, it lies under a neighbouring minimum, and so is no barrier from that side.", "centre": "Ge2", "centre's_charge": 0.63, "centre's_neighbours": [{"atoms": "Ge2–Si3", "group": "SiH₃, which leaves", "length_ang": 4.171, "bond_order": 0, "charge": -0.07}, {"atoms": "Ge2–Si1", "group": "SiH₃", "length_ang": 2.393, "bond_order": 0.98, "charge": 0.41, "angle_from_the_leaving_atom": 66}, {"atoms": "Ge2–O8", "group": "OH", "length_ang": 1.845, "bond_order": 0.7, "charge": -0.78, "hydrogen_bonds_accepted": 2, "angle_from_the_leaving_atom": 43}, {"atoms": "Ge2–H12", "group": "H", "length_ang": 1.541, "bond_order": 0.94, "charge": -0.09, "angle_from_the_leaving_atom": 115}, {"atoms": "Ge2–H13", "group": "H", "length_ang": 1.541, "bond_order": 0.94, "charge": -0.09, "angle_from_the_leaving_atom": 130}], "other_changing_bonds": [{"atoms": "Si3–H23", "length_ang": 1.924, "bond_order": 0.45}, {"atoms": "F5–H24", "length_ang": 1.101, "bond_order": 0.45}, {"atoms": "O8–H23", "length_ang": 1.159, "bond_order": 0.47}, {"atoms": "O8–H24", "length_ang": 1.258, "bond_order": 0.38}]}, {"point": "the products' complex", "molecules": "GeSiH₆O + SiH₄ + F⁻ + 3 H₂O", "free_energy_at_25_C_kJ_per_mol": {"ωB97M-V": 52.3, "PBE0-D3(BJ)": 66.7, "r²SCAN-D4": 54.3, "LC-ωPBE-D3(BJ)": 61.7, "ωB97M-V in C-PCM": 54.8}, "energy_without_thermal_terms_by_ωB97M-V_kJ_per_mol": -12.8, "centre": "Ge2", "centre's_charge": 0.65, "centre's_neighbours": [{"atoms": "Ge2–Si3", "group": "SiH₄, which leaves", "length_ang": 4.147, "bond_order": 0, "charge": 0.57}, {"atoms": "Ge2–Si1", "group": "SiH₃", "length_ang": 2.399, "bond_order": 0.97, "charge": 0.4}, {"atoms": "Ge2–O6", "group": "OH", "length_ang": 1.824, "bond_order": 0.75, "charge": -0.87, "hydrogen_bonds_accepted": 1}, {"atoms": "Ge2–H12", "group": "H", "length_ang": 1.545, "bond_order": 0.93, "charge": -0.11}, {"atoms": "Ge2–H13", "group": "H", "length_ang": 1.54, "bond_order": 0.95, "charge": -0.09}]}], "barrier": {"at_25_C_kJ_per_mol": {"ωB97M-V": 191.6, "PBE0-D3(BJ)": 189.8, "r²SCAN-D4": 191.3, "LC-ωPBE-D3(BJ)": 206.2, "ωB97M-V in C-PCM": 179.9}, "range_over_the_methods_kJ_per_mol": 26.3, "that_range_as_percent_of_ωB97M-V's_barrier": 14, "by_ωB97M-V_it_runs": "from the separate reactants to held point 1", "its_parts_by_ωB97M-V_kJ_per_mol": {"energy_in_a_vacuum": 76.7, "the_continuum": 50.5, "zero_point_energy": 2.0, "thermal_enthalpy": -4.4, "minus_T_times_entropy": 66.8}, "the_same_rise_by_the_structures'_B3LYP-D4_kJ_per_mol": 199.6}, "rates": [{"celsius": 25, "barrier_by_ωB97M-V_kJ_per_mol": 191.6, "log10_of_the_rate_per_second_with_1_mol_per_L_of_etchant": {"ωB97M-V": -20.8, "PBE0-D3(BJ)": -20.5, "r²SCAN-D4": -20.7, "LC-ωPBE-D3(BJ)": -23.3, "ωB97M-V in C-PCM": -18.7}, "log10_of_the_dilute_rate_constant_from_the_separate_reactants_by_ωB97M-V_L_per_mol_s": -20.8}, {"celsius": 80, "barrier_by_ωB97M-V_kJ_per_mol": 203.3, "log10_of_the_rate_per_second_with_1_mol_per_L_of_etchant": {"ωB97M-V": -17.2, "PBE0-D3(BJ)": -16.9, "r²SCAN-D4": -17.2, "LC-ωPBE-D3(BJ)": -19.4, "ωB97M-V in C-PCM": -15.5}}], "net_reaction": {"about": "That bond's reaction with the neutral reagent, between separate molecules in the continuum with no explicit water, each at 1 mol/L but for water, which is pure. Against eight measured equilibria, ωB97M-V's net reactions are 28 kJ/mol (109%) too favourable for the four in which HF replaces a borate's OH, and 6 (47%) off on average for the rest.", "smiles": "O + [SiH3][GeH2][SiH3] >> [OH][GeH2][SiH3] + [SiH4]", "free_energy_at_25_C_kJ_per_mol": {"ωB97M-V": -3.8, "PBE0-D3(BJ)": 12.1, "r²SCAN-D4": 2.0, "LC-ωPBE-D3(BJ)": 5.4, "CCSD(T)": 4.0, "ωB97M-V in C-PCM": -3.7}, "energy_without_thermal_terms_by_ωB97M-V_kJ_per_mol": 14.4}, "other_saddles_or_held_points": {"about": "These are the structures' own B3LYP-D4 energies, with no thermal terms, above the reactants' complex. None is on the paths above.", "list": [{"between": ["the reactants' complex", "an intermediate with the bond broken and a new group on the centre"], "is_a_saddle": true, "energy_kJ_per_mol": 171.9, "changing_bonds_ang": ["Ge–Si 3.17", "Ge–O 1.93"]}, {"between": ["the reactants' complex", "the products' complex"], "is_a_saddle": true, "energy_kJ_per_mol": 172.4, "changing_bonds_ang": ["Ge–Si 3.00", "Ge–O 1.98", "Si–H 2.57"]}]}, "starts_in_the_search": 8815, "doubts": ["Some of these results are doubtful; see the notes after them."], "series": ["Ge–SiH₃, with H or SiH₃ on the centre, in which what changes is the number of SiH₃ groups on the centre", "Ge(SiH₃)–SiH₃, with H or OH on the centre, in which what changes is the number of OH groups on the centre", "Ge(SiH₃)–SiH₃, with H or F on the centre, in which what changes is the number of F groups on the centre", "MH₂ with two M′H₃ groups, one of which leaves, in which what changes is the elements M and M′", "GeH₂(SiH₃)–SiH₃ with each etchant"], "structures_ang": {"the separate cluster": ["Si -1.481 -1.152 -0.720", "Ge -0.502 0.791 0.270", "Si 1.864 0.550 0.514", "H -1.223 -2.344 0.131", "H -2.951 -0.991 -0.875", "H -0.888 -1.396 -2.061", "H -0.806 2.025 -0.609", "H -1.141 1.042 1.655", "H 2.465 1.764 1.126", "H 2.170 -0.618 1.382", "H 2.494 0.328 -0.813"], "the reactants' complex": ["Si -2.799 -0.539 0.577", "Ge -1.824 0.167 -1.489", "Si -0.999 2.407 -1.363", "O 0.240 -2.735 0.295", "F 1.569 -0.541 0.856", "O 3.857 -1.349 1.855", "O 0.681 1.304 2.488", "O 2.155 0.347 -1.546", "H -1.830 -0.410 1.692", "H -3.256 -1.951 0.495", "H -3.978 0.317 0.878", "H -0.699 -0.801 -1.916", "H -2.908 0.107 -2.591", "H -2.143 3.343 -1.197", "H -0.091 2.574 -0.200", "H -0.263 2.780 -2.599", "H -0.174 -2.560 -0.563", "H 0.724 -1.895 0.508", "H 2.992 -1.059 1.462", "H 4.121 -2.118 1.330", "H 0.256 1.970 1.927", "H 1.001 0.611 1.853", "H 1.921 0.019 -0.639", "H 1.444 0.013 -2.111"], "held point 1": ["Si -1.561 0.569 0.627", "Ge 0.651 -0.082 1.273", "Si 0.537 3.452 -0.385", "O 0.109 -3.392 -0.124", "F -0.968 -2.210 3.853", "O -0.213 -1.652 -2.204", "O 0.532 -1.792 2.011", "O 1.072 0.766 -2.387", "H -1.899 1.904 1.180", "H -2.500 -0.422 1.225", "H -1.756 0.561 -0.841", "H 1.691 -0.254 0.158", "H 1.219 0.733 2.447", "H 0.577 3.837 1.091", "H -0.765 4.171 -0.730", "H 1.493 4.536 -0.884", "H 0.032 -2.750 -0.876", "H 0.875 -3.944 -0.340", "H 0.232 -0.767 -2.224", "H -1.158 -1.454 -2.276", "H -0.344 -2.028 3.064", "H 0.382 -2.450 1.279", "H 0.861 1.189 -3.234", "H 0.901 1.480 -1.704"], "intermediate 1": ["Si 0.675 -2.472 -0.784", "Ge -1.304 -2.094 0.513", "Si 1.872 0.439 1.869", "O -1.203 1.498 1.536", "F -0.889 3.342 0.107", "O -0.945 0.199 -2.363", "O -2.067 -0.495 0.019", "O 0.908 1.976 -1.391", "H 0.292 -3.001 -2.118", "H 1.448 -1.221 -0.954", "H 1.513 -3.487 -0.095", "H -1.059 -1.929 2.023", "H -2.389 -3.168 0.278", "H 2.192 -1.052 1.879", "H 2.649 0.774 0.590", "H 2.953 0.882 2.850", "H -1.059 2.472 0.796", "H -0.253 1.174 1.751", "H -1.512 0.712 -2.958", "H -1.747 -0.224 -0.880", "H -1.586 0.753 0.978", "H 0.300 2.550 -0.869", "H -0.248 0.835 -2.060", "H 1.459 1.537 -0.718"], "saddle 1": ["Si -1.586 2.889 1.097", "Ge -2.365 0.958 -0.083", "Si 1.791 1.280 0.071", "O -0.500 -2.222 1.252", "F -0.758 -1.199 -2.532", "O 1.516 -2.738 -2.289", "O 2.131 -2.431 0.446", "O -0.909 -0.116 -0.443", "H -2.778 3.706 1.452", "H -0.893 2.489 2.346", "H -0.681 3.705 0.253", "H -3.002 1.275 -1.450", "H -3.311 0.075 0.752", "H 1.950 2.249 1.222", "H 2.417 2.084 -1.050", "H 2.942 0.334 0.378", "H -0.717 -1.442 0.683", "H -0.616 -1.908 2.162", "H 1.752 -2.643 -1.339", "H 0.706 -2.197 -2.395", "H 2.450 -1.512 0.485", "H 1.212 -2.382 0.806", "H 0.097 0.428 -0.256", "H -0.849 -0.681 -1.565"], "the products' complex": ["Si 0.642 -0.453 -2.739", "Ge -0.477 -1.446 -0.863", "Si -2.365 -0.867 2.783", "O -1.682 2.183 -0.640", "F 0.319 1.634 0.927", "O 0.352 -0.944 0.682", "O 3.112 -0.718 0.245", "O 2.624 2.037 -0.155", "H 0.879 0.991 -2.491", "H 1.945 -1.122 -2.982", "H -0.204 -0.601 -3.953", "H -1.957 -1.015 -0.766", "H -0.377 -2.983 -0.838", "H -3.526 -0.861 3.710", "H -1.129 -0.624 3.564", "H -2.550 0.202 1.775", "H -2.121 1.333 -0.788", "H -0.917 1.966 -0.037", "H -2.294 -2.188 2.114", "H 0.304 0.048 0.810", "H 3.076 0.247 0.064", "H 2.170 -0.933 0.432", "H 2.465 2.186 -1.099", "H 1.712 1.925 0.245"]}, "notes_on_the_results": {"doubts": ["The highest point of the climb is held point 1, and no saddle, so the barrier is only a rough one."]}, "run_times": ["search by a learned potential (OrbMol-v2) plus a model of solvation (24 atoms): 866 s on 32 vCPUs (AMD EPYC).", "convergence of saddles, with the descents to their ends, by B3LYP-D4 in C-PCM water, in PySCF, 5 runs (24 atoms): 387 to 2,128 s each on 8 vCPUs (AMD EPYC, Intel Xeon).", "relaxation of the lowest candidates by B3LYP-D4 in C-PCM water, in PySCF, 3 runs (24 atoms): 324 to 398 s each on 8 vCPUs (AMD EPYC, Intel Xeon).", "vibrations by B3LYP-D4 in C-PCM water, in PySCF, 5 runs (24 atoms): 498 to 751 s each on 16 vCPUs (AMD EPYC).", "search by a learned potential (OrbMol-v2) plus a model of solvation, 2 runs (11 to 13 atoms): 19 to 417 s each on 16 vCPUs (AMD EPYC).", "relaxation of the lowest candidates by B3LYP-D4 in C-PCM water, in PySCF, 5 runs (3 to 13 atoms): 15 to 125 s each on 4 vCPUs (AMD EPYC).", "vibrations by B3LYP-D4 in C-PCM water, in PySCF, 5 runs (3 to 13 atoms): 7 to 176 s each on 4 vCPUs (AMD EPYC).", "search by a learned potential (OrbMol-v2) plus a model of solvation, 3 runs (3 to 9 atoms): 10 to 30 s each on 4 vCPUs (AMD EPYC).", "def2-TZVPD single points in PySCF, in four functionals in SMD water, and in ωB97M-V also in C-PCM and a vacuum, 10 runs (3 to 24 atoms): 18 to 543 s each on 4 vCPUs (AMD EPYC, Intel Xeon)."]}